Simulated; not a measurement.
{"formula": "Ti4MnGa3", "space_group": "Pmm2", "property": "relaxed structure and formation energy", "method": {"name": "r²SCAN", "program": "dft", "known_error": "On magnetic metals in our tests, it missed measured formation enthalpies by 0.08 eV per atom and volumes by 2% on average."}, "notes": ["The hull is built from a list of measured and predicted phases of these elements, in the same method. Most of those were relaxed by a learned potential and then loosely by DFT, which in a few left the potential's cell as it was.", "In our tests the cohesive energies of 22 transition metals missed by 0.4 eV per atom on average, and a compound carries its elements' errors in proportion.", "The states at the Fermi level are averaged over about 0.1 eV.", "A label such as Ti1 counts that element's sites, in the structure's order.", "The formation energy is relative to ω-Ti (lower in r²SCAN than its usual form), antiferromagnetic δ-Mn (lower in r²SCAN than its usual form) and α-Ga.", "Our list of phases has no other structure of this formula, so none was compared.", "r²SCAN can give a metal moments that are too large, or that the real one lacks, and can choose the wrong order."], "caution": "Some of these results are doubtful; see the notes after them.", "structure": {"cell": {"a": 3.098, "b": 4.058, "c": 10.098}, "sites": [["Ti", "1a", 0, 0, 0], ["Ti", "1b", 0, 0.5, 0.3276], ["Ti", "1c", 0.5, 0, 0.5083], ["Ti", "1d", 0.5, 0.5, 0.8183], ["Mn", "1a", 0, 0, 0.7429], ["Ga", "1b", 0, 0.5, 0.5899], ["Ga", "1c", 0.5, 0, 0.2428], ["Ga", "1d", 0.5, 0.5, 0.0875]], "relaxed_in": "r²SCAN", "before_relaxation": {"source": "a guess, made by putting other elements into a known structure and scaling its cell", "space_group": "Pmm2", "cell": {"a": 3.543, "b": 3.665, "c": 9.608}, "sites": [["Ti", "1a", 0, 0, 0], ["Ti", "1b", 0, 0.5, 0.3078], ["Ti", "1c", 0.5, 0, 0.5181], ["Ti", "1d", 0.5, 0.5, 0.7964], ["Mn", "1a", 0, 0, 0.7443], ["Ga", "1b", 0, 0.5, 0.5835], ["Ga", "1c", 0.5, 0, 0.2373], ["Ga", "1d", 0.5, 0.5, 0.0782]]}}, "values": {"formation_energy_eV_per_atom": -0.371, "cohesive_energy_eV_per_atom": 4.18, "band_gap_eV": 0.0, "states_at_fermi_level_per_eV_per_atom": 0.66, "unenhanced_sommerfeld_coefficient_mJ_per_K2_per_mol_of_atoms": 1.56, "density_g_per_cm3": 5.96, "volume_Å3_per_atom": 15.87, "magnetic_order": "ferrimagnetic", "kind_of_order_is_decided_in_this_method": true, "net_moment_μB_per_formula_unit": 1.75, "dimensions_of_bonding": 3, "is_polar": true, "nearest_neighbours_Å": {"Mn–Ga": 2.55, "Ga–Ga": 2.56, "Ti–Mn": 2.6, "Ti–Ga": 2.65}, "neighbours": {"Ti1": "1 Mn at 2.60 Å, 6 Ga (4 at 2.70 and 2 at 2.90 Å) and 6 Ti (2 at 3.10 and 4 at 3.14 Å)", "Ti2": "7 Ga (1 at 2.65, 4 at 2.69 and 2 at 2.88 Å) and 6 Ti (2 at 3.10 and 4 at 3.14 Å)", "Ti3": "5 Ga at 2.68 Å, 2 Mn at 2.83 Å and 6 Ti (2 at 3.10 and 4 at 3.14 Å)", "Ti4": "4 Mn at 2.66 Å, 3 Ga (1 at 2.72 and 2 at 2.78 Å) and 6 Ti (2 at 3.10 and 4 at 3.14 Å)", "Mn": "2 Ga at 2.55 Å, 7 Ti (1 at 2.60, 4 at 2.66 and 2 at 2.83 Å) and 2 Mn at 3.10 Å", "Ga1": "2 Mn at 2.55 Å, 7 Ti (1 at 2.65, 4 at 2.68 and 2 at 2.78 Å) and 2 Ga at 3.10 Å", "Ga2 and Ga3": "4 Ga (2 at 2.56 and 2 at 3.10 Å) and 7 Ti at 2.68 to 2.90 Å"}, "lowest_mixture_of_other_formulas": [{"formula": "Ti5Ga3", "space_group": "I4/mcm", "share_of_atoms": 0.5, "formation_energy_eV_per_atom": -0.507, "structure_is_from": "the Materials Project"}, {"formula": "TiGa", "space_group": "P4/mmm", "share_of_atoms": 0.25, "formation_energy_eV_per_atom": -0.527, "structure_is_from": "the Materials Project"}, {"formula": "Mn2TiGa", "space_group": "P4/mmm", "share_of_atoms": 0.25, "formation_energy_eV_per_atom": -0.275, "structure_is_from": "OQMD"}], "energy_above_that_mixture_meV_per_atom": 84}, "notes_on_the_results": {"notes": ["DFT reaches this structure both by itself and after a learned potential has taken the relaxation's first steps. No distortion of lower symmetry was looked for, except any that an order of spins or orbitals brings, so the crystal may be unstable against one.", "The crystal's relaxation moved far from the starting structure."]}, "run_times": {"relaxation_and_ground_state": ["The learned potential PET-OMat, first guess at the structure, which DFT may not use (8 atoms): 9 s on 4 vCPUs (AMD EPYC).", "r²SCAN single point, 12 runs (8 atoms, spin-polarised): from 46 s (336 k-points, light settings) to 2.3 min (360 k-points, light settings) on 4 vCPUs, summing to 18 min.", "r²SCAN single point, 18 runs (spin-polarised): from 29 s (16 atoms, 180 k-points, light settings) to 3.9 min (16 atoms, 384 k-points) on 16 vCPUs, summing to 25 min.", "r²SCAN relaxation, 6 runs (spin-polarised): from 45 s (8 atoms, 120 k-points, 2 steps) to 13 min (32 atoms, 96 k-points, 6 steps) on 16 vCPUs, summing to 27 min.", "r²SCAN single point with band energies (8 atoms, 768 k-points, bands at 302 k-points, spin-polarised): 2.2 min on 16 vCPUs (AMD EPYC).", "Together these used 16 vCPU-hours."]}}